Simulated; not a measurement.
{"formula": "TlGdS2", "space_group": "R-3m", "property": "band gap", "method": {"name": "HSE06, without phonons or spin–orbit coupling, but for the values that name the coupling", "program": "dft", "known_error": "In our tests on 150 semiconductors to which it gave 1 to 4 eV, HSE06 missed the measured gap by 0.3 eV on average, and was up to about 1 eV too narrow in ionic ones."}, "notes": ["Whether the gap is direct is judged in the zone of the magnetic cell, which is twice as large as the crystal's primitive cell and folds its bands.", "That is with the moments along c, and is only an estimate, since a magnet's band edges may be other states in the two methods.", "The remaining notes are on the crystal's structure and ground state.", "r²SCAN+rVV10 can choose the wrong magnetic order, or give one to a crystal that really has none."], "caution": "The crystal's structure or ground state is in some doubt; see the notes after the results.", "values": {"band_gap_eV": 2.25, "gap_type": "direct", "least_direct_gap_eV": 2.25, "band_gap_with_spin_orbit_eV": 2.15}, "structure": {"cell": {"a": 4.039, "c": 22.327}, "sites": [["Tl", "3a", 0, 0, 0], ["Gd", "3b", 0, 0, 0.5], ["S", "6c", 0, 0, 0.2339]], "relaxed_in": "r²SCAN+rVV10", "starting_structure": "a calculated one from the Materials Project"}, "ground_state": {"method": "r²SCAN+rVV10", "program": "dft", "energy_above_hull_meV_per_atom": 0, "band_gap_eV": 1.83, "band_gap_with_spin_orbit_eV": 1.73, "magnetic_order": "antiferromagnetic"}, "notes_on_the_results": {"notes": ["The gap with spin–orbit coupling is HSE06's, less the 0.10 eV that the coupling takes from the gap in r²SCAN+rVV10 on this structure.", "The remaining notes are on the crystal's structure and ground state.", "In rougher runs, whose k-points may differ, another magnetic order has nearly the lowest one's energy, and a gap in r²SCAN+rVV10 that is about 0.4 eV wider."]}, "run_times": {"this_property": ["HSE06 single point with band energies (8 atoms, 36 k-points, bands at 5 k-points, spin-polarised): 23 s on 16 vCPUs (AMD EPYC).", "PBEsol+U single point (8 atoms, 15 k-points, spin-polarised): 6 s on 4 vCPUs (AMD EPYC).", "HSE06 single point (8 atoms, 36 k-points, spin-polarised): 52 s on 16 vCPUs (AMD EPYC).", "Together these used 20 vCPU-minutes."]}}